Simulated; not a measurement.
{"formula": "Ca3Ag4Au4", "space_group": "Immm", "property": "optical response and colour of a metal", "method": {"name": "r²SCAN", "program": "dft", "known_error": "In our tests on 21 metals, its reflectance near 633 nm missed the measured one by 4 percentage points in the median, but by 19 to 28 in copper, TiN and AuAl₂, and in an earlier test by 38 in VN."}, "notes": ["The spectrum is that of independent particles, without local fields or spin–orbit coupling. The free electrons' damping isn't calculated, but taken as 0.1 eV. The transitions between bands are smeared by 0.1 eV, and their lifetimes, which would smooth peaks and dips, are left out.", "A reflectance is a flat surface's at normal incidence, and the colour is that of its mirror reflection in daylight. They and ε are means over polarisations. The film is free-standing and has that mean ε, and the sunlight is AM1.5G. The sphere is far smaller than the wavelength, and a value for a range is a mean over photon energy.", "r²SCAN puts the filled d bands of Ag and Au too high, so any transitions from them begin too low, in a true metal by some tenths of an eV.", "The lowest plasmon is taken as the first energy at which ε₁ rises through zero with an ε₂ under 2, or under 5 if that zero is sharp. The strongest peak of energy loss can lie far higher."], "structure": {"cell": {"a": 4.357, "b": 7.61, "c": 14.792}, "sites": [["Ca", "2a", 0, 0, 0], ["Ca", "4j", 0.5, 0, 0.3704], ["Ag", "8l", 0, 0.3016, 0.3264], ["Au", "4h", 0, 0.1837, 0.5], ["Au", "4i", 0, 0, 0.218]], "relaxed_in": "r²SCAN", "starting_structure": "a calculated one from the Alexandria database"}, "values": {"unscreened_plasma_energy_of_free_electrons_eV": 4.22, "least_unscreened_plasma_energy_over_polarisations_eV": 3.83, "polarisation_of_plasmon_and_onset": "along b", "lowest_plasmon_eV": 7.9, "interband_onset_eV": null, "reflectance_percent": {"450 nm": 62, "550 nm": 67, "633 nm": 71, "650 nm": 71}, "permittivity_at_633_nm": {"ε1": -12, "ε2": 13}, "interband_ε2": {"0.5 eV": 88, "0.75 eV": 47, "1 eV": 30, "1.25 eV": 25, "1.5 eV": 24, "2 eV": 12, "3 eV": 4.3, "5 eV": 4.8}, "plasmonic_quality_−ε1/ε2_at_633_nm": 0.94, "colour_CIELAB": {"L*": 86, "a*": 0, "b*": 6, "C*": 6}, "sunlight_absorbed_by_an_opaque_piece_percent": 32, "daylight_through_a_10_nm_film_percent": 36, "width_of_hyperbolic_range_eV": 0.0, "absorption_of_a_small_sphere_in_water_um2_per_um3": {"400 to 700 nm": 34, "700 to 1350 nm": 4.8}, "mean_interband_ε2_from_800_to_2500_nm": 37}, "ground_state": {"method": "r²SCAN", "program": "dft", "energy_above_hull_meV_per_atom": 53, "magnetic_order": "none"}, "notes_on_the_results": {"notes": ["The free electrons' plasma energy is 4.22 eV (4.0 along a, 4.8 along b and 3.8 along c). The plasmon is given for light polarised along b, where the crystal conducts best. That polarisation's ε₁ first rises through zero at 4.22 eV, but with an ε₂ of 4.7 that is too damped to count as a plasmon. With such a loss a zero counts only if its width is under a fifth of its energy, and this one's width is 3.42 eV. The lowest zero that is sharp, or has little loss, is the plasmon at 7.90 eV. By axis, the lowest plasmons are: none under 8 eV (a zero at 3.66 eV is too damped) along a, 7.90 eV (a zero at 4.22 eV is too damped) along b and none under 8 eV (a zero at 4.37 eV is too damped) along c.", "Up to 8 eV, the mean ε₂ of the transitions between bands has a local peak of 5.2 at 4.7 eV. For light polarised along b, the ε₂ of the transitions between bands is already over 1 at 0.3 eV, the lowest energy that is looked at, so no onset is given. A clear window, in which it stays under 1 just above the plasmon, is looked for only where the plasmon lies under 5 eV.", "At 633 nm, depending on the polarisation, it reflects 68% along a, 76% along b and 68% along c, a contrast of 8 points.", "Between 0.5 and 5 eV, a small sphere of it in water absorbs with its most prominent peak at 3.00 eV, where its cross-section for each volume is 75 μm² per μm³ and ε is −3.0 + 3.7i for the polarisation that absorbs most. The sphere's plasmon needs ε₁ near −3.5 and a small ε₂.", "From 4.53 eV to 5.54 eV, ε₁ is negative for one polarisation and positive for another, and that is the widest of several such stretches. But to count as hyperbolic it has to be larger in size than ε₂ in both, and no such range is 0.05 eV wide. Within that stretch it comes nearest at 4.76 eV, where ε is 0.19 + 5.8i along a, −1.2 + 5.4i along b and 0.77 + 4.3i along c."]}, "run_times": {"this_property": ["r²SCAN single point with independent-particle optics (11 atoms, 240 k-points, 60-point k-mesh for the optics, 178 bands, k·p interpolation between the k-points): 2.4 min on 4 vCPUs (Intel Xeon)."]}}